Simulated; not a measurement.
{"formula": "Cs2PbNpS4", "space_group": "P2/m", "property": "Mössbauer parameters", "of": {"nucleus": "237Np"}, "method": {"name": "r²SCAN+rVV10", "program": "dft", "known_error": "In our tests its isomer shifts missed 6 measured ones by 6 mm/s on average, of a range of 92."}, "notes": ["The parameters are for atoms at rest. They are calculated with harder PAW data than usual. Velocities are for the γ ray of 59.54 keV. The coupling is eQVzz, for the ground level's tabulated quadrupole moment Q of +3886 mb (Stone, IAEA, INDC(NDS)-0833, 2021).", "The isomer shift is against NpAl₂, from the density at the nucleus by a straight line that is fitted to the measured shifts of 6 sites. So few sites, of which only one is in a metal, make the known error itself unsure. The one of Np(VI) was missed by 16 mm/s when it was left out of the fit. We haven't compared this nucleus's calculated couplings with measured ones.", "Spin–orbit coupling is left out, which can move the gradients at and beside Pb and Np. In our tests it moved some heavy elements' by next to nothing, and Bi's in Bi₂Se₃ by over half.", "The gradients are those of the magnetic state, whose order, uneven filling of the orbitals or slight distortion can give a site a gradient or an asymmetry that the structure's symmetry forbids.", "The remaining notes are on the crystal's structure and ground state.", "A partly filled 5f shell has several states in r²SCAN, and a calculation can end in one that is up to 0.1 eV per atom above the lowest, with another gap and another ranking of the magnetic orders.", "The ground state's moments on neptunium are the spins alone, without the orbital moments that spin–orbit coupling brings. The real moments on neptunium, and their order, may be quite different, or they may vanish.", "r²SCAN puts the filled 5f levels of neptunium too high and the empty ones too low, so the real gap may be much wider than r²SCAN's.", "r²SCAN+rVV10 can choose the wrong magnetic order, or give one to a crystal that really has none."], "structure": {"cell": {"a": 7.36, "b": 4.182, "c": 8.291, "beta": 106.47}, "sites": [["Cs", "1a", 0, 0, 0], ["Cs", "1e", 0.5, 0.5, 0], ["Pb", "1f", 0, 0.5, 0.5], ["Np", "1g", 0.5, 0, 0.5], ["S", "2m", 0.2594, 0, 0.6876], ["S", "2n", 0.2923, 0.5, 0.3165]], "relaxed_in": "r²SCAN+rVV10", "starting_structure": "a calculated one from the Alexandria database"}, "values": {"sites": {"Np": {"isomer_shift_mm_per_s": -2, "quadrupole_coupling_mm_per_s": null}}}, "ground_state": {"method": "r²SCAN+rVV10", "program": "dft", "energy_above_hull_meV_per_atom": 0, "magnetic_order": "antiferromagnetic"}, "notes_on_the_results": {"notes": ["At Np the calculation gives a quadrupole coupling eQVzz of +31.09 mm/s, from Vzz = +15.9 at 75° to its shortest bond (to S) and η = 0.33, with Vzz in 10²¹ V/m².", "No quadrupole coupling is given as a value, since the f shell may be partly filled, and this calculation can't be relied on for which of its orbitals are filled.", "No hyperfine field is given, since at Np it usually comes mostly from the 5f electrons' orbital moment, which needs spin–orbit coupling."]}, "run_times": {"this_property": ["r²SCAN+rVV10 single point with electric field gradients (16 atoms, 80 k-points, spin-polarised, 800 eV cutoff): 4.0 min on 16 vCPUs (AMD EPYC)."]}}